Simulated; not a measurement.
{"formula": "La2Pt3ZnP4", "space_group": "P-4m2", "property": "optical response and colour of a metal", "method": {"name": "r²SCAN", "program": "dft", "known_error": "In our tests on 21 metals, its reflectance near 633 nm missed the measured one by 4 percentage points in the median, but by 19 to 28 in copper, TiN and AuAl₂, and in an earlier test by 38 in VN."}, "notes": ["The spectrum is that of independent particles, without local fields or spin–orbit coupling. The free electrons' damping isn't calculated, but taken as 0.1 eV. The transitions between bands are smeared by 0.1 eV, and their lifetimes, which would smooth peaks and dips, are left out.", "A reflectance is a flat surface's at normal incidence, and the colour is that of its mirror reflection in daylight. They and ε are means over polarisations. The film is free-standing and has that mean ε, and the sunlight is AM1.5G. The sphere is far smaller than the wavelength, and a value for a range is a mean over photon energy.", "r²SCAN misplaces the f levels of La, so the transitions from or to them are unreliable.", "The lowest plasmon is taken as the first energy at which ε₁ rises through zero with an ε₂ under 2, or under 5 if that zero is sharp. The strongest peak of energy loss can lie far higher. Over 8 eV ε₁ often grazes zero, so the plasmon can be many eV wide, and another zero could have counted. Its energy hasn't been tested against measurement."], "values": {"unscreened_plasma_energy_of_free_electrons_eV": 2.63, "least_unscreened_plasma_energy_over_polarisations_eV": 1.93, "polarisation_of_plasmon_and_onset": "across c", "lowest_plasmon_eV": 16.22, "interband_onset_eV": null, "reflectance_percent": {"450 nm": 44, "550 nm": 43, "633 nm": 44, "650 nm": 45}, "permittivity_at_633_nm": {"ε1": 4.3, "ε2": 14}, "interband_ε2": {"0.5 eV": 75, "0.75 eV": 45, "1 eV": 30, "1.25 eV": 20, "1.5 eV": 16, "2 eV": 13, "3 eV": 15, "5 eV": 8.9}, "colour_CIELAB": {"L*": 72, "a*": 1, "b*": -1, "C*": 2}, "sunlight_absorbed_by_an_opaque_piece_percent": 48, "daylight_through_a_10_nm_film_percent": 31, "width_of_hyperbolic_range_eV": 0.0, "absorption_of_a_small_sphere_in_water_um2_per_um3": {"400 to 700 nm": 14, "700 to 1350 nm": 6.6}, "mean_interband_ε2_from_800_to_2500_nm": 33}, "structure": {"cell": {"a": 4.379, "c": 9.445}, "sites": [["La", "2g", 0, 0.5, 0.2539], ["Pt", "1a", 0, 0, 0], ["Pt", "2g", 0, 0.5, 0.6095], ["Zn", "1b", 0.5, 0.5, 0], ["P", "1c", 0.5, 0.5, 0.5], ["P", "1d", 0, 0, 0.5], ["P", "2g", 0, 0.5, 0.8695]], "relaxed_in": "r²SCAN", "starting_structure": "a calculated one from the Alexandria database"}, "ground_state": {"method": "r²SCAN", "program": "dft", "energy_above_hull_meV_per_atom": 132, "magnetic_order": "none"}, "notes_on_the_results": {"notes": ["The free electrons' plasma energy is 2.63 eV (2.9 across c and 1.9 along c). The plasmon is given for light polarised across c, where the crystal conducts best. That polarisation's ε₁ first rises through zero at 1.84 eV, but with an ε₂ of 13 that is too damped to count as a plasmon. The lowest zero that is sharp, or has little loss, is the plasmon at 16.22 eV.", "For light polarised across c, the ε₂ of the transitions between bands is already over 1 at 0.3 eV, the lowest energy that is looked at, so no onset is given. A clear window, in which it stays under 1 just above the plasmon, is looked for only where the plasmon lies under 5 eV.", "The absorption of a small sphere of it in water has no strong, clear peak between 0.5 and 5 eV, but rises to 51 μm² per μm³ by 5 eV. The sphere's plasmon needs ε₁ near −3.5 and a small ε₂.", "From 0.49 eV to 1.84 eV, ε₁ is negative for one polarisation and positive for another, and that is the widest of several such stretches. But to count as hyperbolic it has to be larger in size than ε₂ in both, and no such range is 0.05 eV wide. Within that stretch it comes nearest at 1.30 eV, where ε is −11 + 20i across c and 8.1 + 15i along c."]}, "run_times": {"this_property": ["r²SCAN single point with independent-particle optics (10 atoms, 384 k-points, 192-point k-mesh for the optics, 148 bands, k·p interpolation between the k-points): 2.4 min on 4 vCPUs (Intel Xeon)."]}}